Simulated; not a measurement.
{"formula": "TlMnMoF6", "space_group": "P-31c", "property": "orbital make-up of the electronic states", "method": {"name": "r²SCAN+U (U = 1.7 eV on Mn and 2.7 eV on Mo), with Löwdin's projections of the states", "program": "our DFT code", "known_error": "In our tests on eleven compounds of Cr to Ni, VASP's U, which acts on other orbitals than our DFT code's, gave the d states 1 to 9 points more of the valence edge, in one made the lowest empty state another band's, and moved the d states' centre up by up to 0.4 eV and the anion's p down by up to 0.6 in the five where those were compared, while another choice of orbitals often changes a share by 10 to 60% of itself."}, "notes": ["Our DFT code projects the states on free atoms' orbitals, made orthogonal by Löwdin's method, and our own script averages over energy, so counts and shares are approximate.", "A shell's centre is the mean energy of the middle 80% of its filled states, over all its element's atoms, and its marks are the means around their 10% and 90% points. Its count includes its share of the bonds, so a formally empty shell has one too.", "What a shell has below the lowest energy that is counted, as in the 2s bands of N, O and F, is left out, so its count can be short.", "Energies are from the valence-band top, and states are counted down to −12 eV, or −17 for Tl 6s. A shell may have gaps between its marks, so its centre is a mean and needn't be a level. Weight in a distant band can pull a mark far out, and the centre too.", "The U lowers the filled states of the shell that it acts on and raises the empty ones, so these figures depend on its size.", "The shares of the highest filled and the lowest empty state are means over any states that are degenerate with them. Those within 0.3 eV can differ, since a flatter band nearby can outweigh that state.", "The rest of the states lies in shells that aren't named, such as most elements' outer s, or in no orbital, as between the atoms. Most metals' empty p shells aren't projected on, so their neighbours' counts and shares take in part of that weight.", "These states are calculated without spin–orbit coupling, which would split Tl 6p.", "The remaining notes are on the crystal's structure and ground state.", "The gap in r²SCAN+U may be too narrow, but a U on Mo or W can also open a gap in a crystal that is really a metal.", "r²SCAN+U can choose the wrong magnetic order, or give one to a crystal that really has none."], "caution": "The crystal's structure or ground state is in some doubt; see the notes after the results.", "structure": {"cell": {"a": 5.669, "c": 11.716}, "sites": [["Tl", "2b", 0, 0, 0], ["Mn", "2c", "1/3", "2/3", 0.25], ["Mo", "2d", "2/3", "1/3", 0.25], ["F", "12i", 0.0078, 0.3735, 0.6566]], "relaxed_in": "r²SCAN+U (U = 1.7 eV on Mn and 2.7 eV on Mo)", "starting_structure": "a calculated one from the Alexandria database"}, "values": {"filled_shells": {"Tl 6s": {"electrons_per_atom": 1.9, "centre_eV": -2.91, "lower_mark_eV": -5.9, "upper_mark_eV": -1.8}, "Tl 6p": {"electrons_per_atom": 0.3, "centre_eV": -4.7, "lower_mark_eV": -6.0, "upper_mark_eV": -2.0}, "Mn 3d": {"electrons_per_atom": 5.1, "centre_eV": -2.13, "lower_mark_eV": -5.3, "upper_mark_eV": -0.6}, "Mo 4d": {"electrons_per_atom": 3.9, "centre_eV": -2.63, "lower_mark_eV": -6.1, "upper_mark_eV": -0.2}, "F 2p": {"electrons_per_atom": 5.6, "centre_eV": -4.61, "lower_mark_eV": -5.9, "upper_mark_eV": -3.1}}, "shares_within_0.3_eV_of_the_valence_band_top_percent": {"Mo 4d": 46, "F 2p": 32, "Mn 3d": 19, "Tl 6s": 1, "Tl 6p": 1, "the rest": 2}, "shares_within_0.3_eV_of_the_conduction_band_bottom_percent": {"Tl 6p": 58, "Mo 4d": 17, "F 2p": 4, "Tl 6s": 1, "the rest": 20}, "shares_of_the_highest_filled_state_percent": {"Mo 4d": 42, "F 2p": 36, "Mn 3d": 16, "Tl 6s": 4, "the rest": 2}, "shares_of_the_lowest_empty_state_percent": {"Tl 6p": 63, "Mo 4d": 13, "F 2p": 3, "the rest": 21}, "other_spins_edge_below_the_valence_band_top_eV": 1.63, "other_spins_edge_above_the_conduction_band_bottom_eV": 0.31, "top_and_bottom_have_opposite_spins": false}, "ground_state": {"method": "r²SCAN+U", "program": "our DFT code", "energy_above_hull_meV_per_atom": 30, "magnetic_order": "ferromagnetic", "kind_of_order_is_decided_in_this_method": false}, "notes_on_the_results": {"notes": ["The remaining notes are on the crystal's structure and ground state.", "The magnetic order is undecided, since the lowest states are too close to rank with confidence.", "The gap depends on the order: in r²SCAN+U and on the same k-points, another state, with opposed spins and no net moment, has a gap that is 0.22 eV wider."]}, "run_times": {"this_property": ["Our DFT code, r²SCAN+U single point with density of states (18 atoms, 75 k-points, 605-point k-mesh for the density of states, spin-polarised): 21 s on 16 vCPUs (AMD EPYC)."]}}